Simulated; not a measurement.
{"material": "amorphous Zr₅₃Hf₄₇ oxide", "family": "amorphous high-κ oxides", "design": {"base": "Zr", "second": "Hf", "second_percent": 47, "third": null, "third_percent": 0, "fourth": null, "fourth_percent": 0, "nitrogen": 0}, "nominal_atomic_percent": {"Hf": 15.67, "O": 66.67, "Zr": 17.67}, "method": "One cell of this glass, which learned potentials quenched from the melt and DFT then relaxed. One cell's values scatter about the glass's. Springs kept the hot anions from pairing. So fast a quench leaves more disorder than a real glass has, and the composition may really crystallise or unmix. VASP then calculated the cells in r²SCAN+rVV10 at one k-point, without spin. A cell counts as relaxed if no force is over 0.15 eV/Å. A learned potential proposes how the ions follow a strain or a field, and directions in which it slides are pinned. That can leave one cell's modulus a fifth too high. The moduli are Voigt's averages, an upper bound. Neighbours are counted within 1.32 times the cation's usual distance to its three nearest anions, and their means are over the cations. The mean bond length averages each kind of bond's median. The formation energy is from the elements' crystals and molecules, whose runs had their own cutoff and k-meshes, with no correction. The electrons' responses are plain r²SCAN's. The spectrum is of independent electrons on a finer mesh, with the empty bands raised by HSE06's shift. Tauc's line is fitted where α is 30,000 to 200,000 per cm, and no gap is given where it ends well below the cells' lowest transitions. The index is at 633 nm, from ε∞ in a finite field, with that spectrum's dispersion.", "check_against_measurements": {"summary": "Against measurements on dense films and bulk glasses of oxides and oxynitrides, this method's mean error, and its root-mean-square error in a change, were: density 1% low and 5% (45 cases); Young's modulus 18% low and 21% (29 cases); index 1% high and 3% (34 cases); dielectric constant κ 3% low and 37% (76 cases); Tauc gap 13% low and 23% (31 cases, and 1 with no value). Over amorphous materials of all sorts, they were 1% high and 2% for 50 bond lengths, and 1% high and 13% for 53 coordination numbers. No formation energy or thermal conductivity was compared.", "properties": {"density": {"bar": "met", "least_change_taken_as_resolved": "12%"}, "Young's modulus": {"bar": "missed, with an error in a change of 21% (23% among films), against a bar of 11% and 64% for predicting no change", "least_change_taken_as_resolved": "26%"}, "refractive index": {"bar": "missed, with an error in a change of 4.1% among films, against a bar of 3.5% and 19% for predicting no change", "least_change_taken_as_resolved": "7%"}, "dielectric constant κ": {"bar": "missed, with an error in a change of 37% (45% among films), against a bar of 15% and 90% for predicting no change", "least_change_taken_as_resolved": "57%"}, "Tauc gap": {"bar": "missed, with an error in a change of 23%, against a bar of 9% and 39% for predicting no change", "least_change_taken_as_resolved": "26%"}, "mean bond length": {"bar": "missed, with an error in a change of 2.7% among films, against a bar of 2% and 22% for predicting no change", "least_change_taken_as_resolved": "4%"}, "mean coordination number": {"bar": "missed, with an error in a change of 13% (15% among films), against a bar of 10% and 69% for predicting no change", "least_change_taken_as_resolved": "17%"}}}, "known_limit": "In the comparison with measurements, five of nine films with much La or Zr had a calculated κ of 1.6 to 1.8 times the measured one, though two of LaLuO₃ had a third too little. So a rise in κ that comes from adding either may not be real.", "atoms_in_the_cell": {"Hf": 16, "O": 68, "Zr": 18}, "density_g_per_cm3": 7.367, "youngs_modulus_gpa": 150.119, "mean_coordination": 6.382, "mean_bond_length_angstrom": 2.12, "formation_energy_ev_per_atom": -3.685, "static_dielectric_constant": 21.973, "refractive_index": 2.154, "tauc_gap_ev": 4.999, "bulk_modulus_gpa": 145.116, "shear_modulus_gpa": 56.538, "electronic_dielectric_constant": 4.489, "hse06_gap_between_levels_at_gamma_ev": 4.77, "failures": [], "structure_from_the_learned_potential": {"cubic_cell_side_angstrom": 10.819, "positions_angstrom": {"Hf": [[5.657, 6.307, 9.664], [7.427, 0.404, 10.571], [9.095, 8.841, 4.421], [10.387, 6.628, 1.736], [0.328, 10.645, 8.483], [4.859, 9.415, 10.223], [10.462, 0.283, 1.153], [7.505, 3.517, 9.884], [2.561, 10.377, 6.417], [8.895, 8.118, 10.091], [2.896, 7.537, 8.062], [4.686, 6.871, 5.244], [7.427, 4.903, 6.857], [2.86, 4.257, 3.942], [2.999, 0.635, 2.893], [6.827, 8.525, 7.47]], "O": [[2.178, 0.675, 8.447], [10.246, 1.954, 2.563], [1.942, 2.136, 3.756], [5.585, 7.66, 0.384], [3.616, 5.921, 9.37], [9.689, 1.12, 8.289], [9.66, 10.247, 2.943], [6.951, 9.655, 9.292], [6.5, 3.83, 2.566], [3.605, 1.407, 1.076], [3.47, 4.528, 2.03], [0.878, 7.909, 2.573], [0.693, 5.019, 1.209], [0.665, 10.303, 10.39], [2.57, 6.187, 4.527], [9.678, 9.116, 8.449], [1.467, 4.198, 9.478], [7.015, 1.459, 4.19], [0.14, 8.236, 5.251], [9.222, 4.694, 2.398], [1.456, 10.516, 1.94], [6.502, 5.019, 0.29], [7.397, 7.135, 8.951], [3.796, 5.982, 6.901], [8.692, 3.638, 7.987], [9.541, 2.572, 5.307], [6.474, 2.253, 0.33], [4.632, 0.527, 9.446], [9.357, 4.26, 10.35], [4.319, 0.548, 6.242], [9.026, 1.699, 0.328], [1.276, 9.022, 7.594], [8.488, 6.952, 0.964], [2.913, 8.84, 9.671], [2.329, 10.164, 4.46], [6.337, 4.6, 8.629], [4.405, 2.477, 3.418], [5.644, 8.752, 5.834], [10.766, 7.827, 0.181], [3.867, 3.545, 10.584], [4.773, 4.882, 4.648], [3.766, 2.814, 8.229], [0.864, 0.655, 6.302], [6.166, 10.245, 0.914], [9.309, 6.891, 3.616], [7.176, 9.354, 3.681], [2.592, 6.977, 0.816], [8.512, 8.241, 6.28], [8.99, 10.779, 5.47], [9.474, 5.647, 6.489], [4.992, 8.073, 8.511], [3.775, 9.434, 1.215], [8.94, 9.936, 0.294], [1.263, 6.288, 7.707], [2.783, 3.423, 5.825], [4.79, 10.573, 3.401], [7.128, 1.728, 8.82], [4.006, 8.062, 3.625], [0.959, 2.066, 0.299], [0.662, 4.347, 4.259], [7.647, 4.594, 4.817], [0.69, 3.675, 7.138], [6.489, 2.939, 6.496], [6.198, 6.89, 3.15], [6.377, 6.533, 6.542], [9.843, 6.592, 8.918], [3.153, 8.348, 6.182], [6.799, 0.121, 6.893]], "Zr": [[5.986, 3.296, 4.433], [5.463, 8.735, 2.351], [9.642, 5.006, 4.518], [5.247, 1.532, 7.802], [8.364, 1.547, 6.992], [10.351, 3.312, 1.044], [10.443, 4.73, 8.537], [8.954, 1.131, 3.867], [1.99, 8.083, 4.204], [7.297, 5.674, 2.112], [10.406, 7.663, 7.194], [1.865, 8.811, 0.661], [6.025, 10.513, 4.943], [0.892, 2.492, 5.495], [2.785, 1.866, 10.021], [4.91, 3.014, 1.412], [2.568, 5.148, 0.258], [2.662, 4.444, 7.602]]}}, "structure_relaxed_by_dft": {"cubic_cell_side_angstrom": 10.798, "positions_angstrom": {"Hf": [[5.655, 6.274, 9.621], [7.399, 0.404, 10.544], [9.087, 8.83, 4.413], [10.361, 6.633, 1.728], [0.318, 10.621, 8.442], [4.856, 9.373, 10.202], [10.445, 0.299, 1.143], [7.509, 3.489, 9.883], [2.571, 10.357, 6.427], [8.856, 8.113, 10.069], [2.889, 7.512, 8.045], [4.677, 6.859, 5.22], [7.416, 4.91, 6.865], [2.846, 4.254, 3.937], [2.991, 0.639, 2.897], [6.811, 8.516, 7.443]], "O": [[2.208, 0.639, 8.406], [10.214, 1.951, 2.544], [1.92, 2.143, 3.733], [5.582, 7.616, 0.381], [3.61, 5.892, 9.337], [9.664, 1.132, 8.285], [9.63, 10.225, 2.924], [6.951, 9.595, 9.297], [6.48, 3.82, 2.572], [3.586, 1.391, 1.072], [3.47, 4.52, 2.027], [0.895, 7.881, 2.563], [0.695, 5.029, 1.21], [0.694, 10.323, 10.351], [2.569, 6.187, 4.529], [9.649, 9.113, 8.425], [1.464, 4.179, 9.462], [6.998, 1.453, 4.213], [0.14, 8.229, 5.24], [9.196, 4.7, 2.394], [1.44, 10.497, 1.945], [6.482, 4.987, 0.284], [7.389, 7.095, 8.899], [3.788, 5.969, 6.879], [8.676, 3.634, 7.98], [9.528, 2.579, 5.285], [6.445, 2.231, 0.33], [4.655, 0.502, 9.432], [9.343, 4.28, 10.335], [4.324, 0.552, 6.227], [8.974, 1.74, 0.321], [1.268, 8.987, 7.581], [8.456, 6.95, 0.953], [2.914, 8.824, 9.639], [2.327, 10.164, 4.464], [6.322, 4.562, 8.617], [4.384, 2.455, 3.421], [5.625, 8.733, 5.816], [10.729, 7.858, 0.19], [3.859, 3.519, 10.555], [4.76, 4.875, 4.627], [3.743, 2.794, 8.218], [0.857, 0.647, 6.307], [6.166, 10.205, 0.927], [9.292, 6.887, 3.601], [7.166, 9.331, 3.688], [2.581, 6.968, 0.779], [8.493, 8.225, 6.261], [9.0, 10.766, 5.462], [9.457, 5.644, 6.483], [4.985, 8.044, 8.49], [3.771, 9.411, 1.206], [8.937, 9.95, 0.271], [1.257, 6.266, 7.7], [2.787, 3.407, 5.808], [4.78, 10.556, 3.389], [7.122, 1.715, 8.801], [3.998, 8.055, 3.618], [0.952, 2.069, 0.303], [0.67, 4.353, 4.256], [7.623, 4.584, 4.832], [0.687, 3.667, 7.118], [6.478, 2.923, 6.497], [6.18, 6.868, 3.165], [6.354, 6.524, 6.533], [9.827, 6.594, 8.922], [3.154, 8.341, 6.176], [6.802, 0.09, 6.894]], "Zr": [[5.962, 3.283, 4.44], [5.461, 8.717, 2.347], [9.615, 4.99, 4.51], [5.242, 1.54, 7.793], [8.35, 1.549, 6.967], [10.33, 3.324, 1.047], [10.432, 4.729, 8.524], [8.931, 1.127, 3.85], [1.991, 8.084, 4.198], [7.27, 5.663, 2.1], [10.383, 7.646, 7.181], [1.859, 8.812, 0.648], [6.002, 10.493, 4.94], [0.888, 2.483, 5.484], [2.765, 1.844, 10.002], [4.893, 2.999, 1.409], [2.566, 5.133, 0.26], [2.659, 4.433, 7.584]]}}, "run_times": ["melt and quench on the learned potential PET-MAD-S 1.6 (with VASP's single points, to correct its pressure), 6 runs (102 atoms): 5,596 to 9,571 s each on 4 vCPUs (AMD EPYC).", "r²SCAN+rVV10 relaxation in VASP, 6 runs (102 atoms): 325 to 470 s each on 16 vCPUs (AMD EPYC, Intel Xeon).", "r²SCAN response to a field in VASP, 4 runs (102 atoms): 915 to 2,223 s each on 16 vCPUs (AMD EPYC, Intel Xeon).", "r²SCAN+rVV10 force constants in VASP, 4 runs (102 atoms): 499 to 1,053 s each on 16 vCPUs (AMD EPYC, Intel Xeon).", "r²SCAN+rVV10 elastic constants in VASP, 6 runs (102 atoms): 938 to 2,240 s each on 16 vCPUs (AMD EPYC, Intel Xeon).", "HSE06 levels in VASP, 4 runs (102 atoms): 191 to 366 s each on 16 vCPUs (AMD EPYC, Intel Xeon).", "r²SCAN optical spectrum in VASP, 4 runs (102 atoms): 619 to 1,322 s each on 16 vCPUs (AMD EPYC, Intel Xeon)."]}